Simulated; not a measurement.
{"formula": "V3Ga", "space_group": "Pm-3n", "property": "surface energy and work function", "of": {"face": "(1 0 0)", "termination": "half a plane of V, with V2Ga at 1.20 Å beneath it as cut"}, "method": {"name": "r²SCAN on a slab", "program": "dft", "known_error": "In our r²SCAN tests on four faces of Fe and Ni, work functions were 0.25 to 1.0 eV too low, and Fe's mean surface energy matched measurement; other magnets' are untested."}, "notes": ["Those differ slightly, which adds to the error of any difference between the runs, and can by itself fail a check.", "The slab was started in the crystal's magnetic order, and no other was tried at the face.", "The surface stress is rough: in our test on one face of a metal, it went from 0.8 to 1.9 N/m with the mesh and the thickness.", "The moments are sizes, for each element's outermost atoms, however deep those lie. Each is within a sphere whose radius is about 0.4 of its atom's shortest bond, so a change in that bond at the face changes the value by that alone.", "The cut leaves half of one plane on each side, and a face that ends in a whole plane can have very different values.", "The cut breaks 38.8 V–V (2.41 to 3.05 Å) and 25.9 V–Ga (2.67 to 2.72 Å) bonds per nm², for the two new faces together.", "The slab is bare and stoichiometric. A learned potential (PET-OMat) chose its cut and starting positions, from which r²SCAN relaxed it. A reconstruction may have been missed, and no other thickness was tried.", "The remaining notes are on the crystal's structure and ground state.", "A real form can lie above another if it is made at high pressure or temperature. DFT can also misrank two forms, as r²SCAN puts rutile above anatase, and hcp Co above bcc.", "r²SCAN can give a metal moments that are too large, or that the real one lacks, and can choose the wrong order."], "caution": "The crystal's structure or ground state is in some doubt; see the notes after the results.", "structure": {"cell": {"a": 4.815}, "sites": [["V", "6c", 0.25, 0, 0.5], ["Ga", "2a", 0, 0, 0]], "relaxed_in": "r²SCAN", "starting_structure": "a calculated one from the Materials Project", "slab": {"atoms": 48, "thickness_A": 14.4, "surface_cell": {"a": 6.78, "b": 6.84, "gamma": 90.0}}}, "values": {"surface_energy_J_per_m2": 2.31, "work_function_eV": 3.93, "tensile_surface_stress_averaged_over_directions_N_per_m": 1.8, "outer_atoms_move_out_from_slab_middle_A": {"V": -0.04}, "moment_within_spheres_of_topmost_atoms_μB": {"V": 1.96}, "their_moment_within_spheres_in_the_crystal_μB": {"V": 1.19}}, "ground_state": {"method": "r²SCAN", "program": "dft", "energy_above_hull_meV_per_atom": 29, "magnetic_order": "antiferromagnetic"}, "notes_on_the_results": {"notes": ["Another cut of this face gives 2.3 J/m², as the mean of its two sides.", "The remaining notes are on the crystal's structure and ground state.", "The crystal lies 29 meV per atom above another structure of this formula, one from our own calculations in space group Fm-3m.", "In its magnetic order, a distortion strains the crystal by up to 0.8% and shifts atoms by up to 0.05 Å, which is averaged out in the structure that is given."]}, "run_times": {"this_property": ["The learned potential PET-OMat, first guess at the structure, which DFT may not use (8 atoms): 8 s on 4 vCPUs (Intel Xeon).", "The learned potential PET-OMat, screening and relaxations of candidate slabs, 3 runs (at most 96 atoms): from 49 s (1 face) to 2.5 min (8 faces) on 16 vCPUs, summing to 5.1 min.", "r²SCAN relaxation in a fixed cell, 4 runs (spin-polarised, cell with vacuum): from 2.1 min (24 atoms, 48 k-points, 6 steps) to 16 min (64 atoms, 24 k-points, 9 steps) on 16 vCPUs (AMD EPYC), summing to 34 min.", "r²SCAN single point, 12 runs (spin-polarised): from 66 s (8 atoms, 2,016 k-points) to 7.5 min (48 atoms, 48 k-points, cell with vacuum) on 16 vCPUs (AMD EPYC), summing to 45 min.", "r²SCAN single point (64 atoms, 40 k-points, spin-polarised, cell with vacuum): 5.7 min on 32 vCPUs (AMD EPYC).", "r²SCAN relaxation in a fixed cell, 3 runs (spin-polarised, cell with vacuum): from 32 min (24 atoms, 48 k-points, 9 steps) to 4.1 h (64 atoms, 24 k-points, 7 steps) on 16 vCPUs (AMD EPYC), summing to 7.6 h.", "Together these used 147 vCPU-hours.", "These runs were for 7 cuts of its faces together."]}}